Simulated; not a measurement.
{"formula": "TbVO4", "space_group": "I4_1/amd", "property": "orbital make-up of the electronic states", "method": {"name": "r²SCAN, with Löwdin's projections of the states", "program": "our DFT code", "known_error": "In our tests on 61 crystals, our DFT code and VASP agreed within 0.05 eV on a centre and 1 point on a share nine times in ten, but another choice of orbitals often changes a share by 10 to 60% of itself, and typically moves a centre by 0.1 eV, or by 0.3 for an early metal's d and 0.7 for a metal's p."}, "notes": ["Our DFT code projects the states on free atoms' orbitals, made orthogonal by Löwdin's method, and our own script averages over energy, so counts and shares are approximate.", "A shell's centre is the mean energy of the middle 80% of its filled states, over all its element's atoms, and its marks are the means around their 10% and 90% points. Its count includes its share of the bonds, so a formally empty shell has one too.", "What a shell has below the lowest energy that is counted, as in the 2s bands of N, O and F, is left out, so its count can be short.", "Energies are from the valence-band top, and states are counted down to −12 eV. A shell may have gaps between its marks, so its centre is a mean and needn't be a level. Weight in a distant band can pull a mark far out, and the centre too.", "The shares of the highest filled and the lowest empty state are means over any states that are degenerate with them. Those within 0.3 eV can differ, since a flatter band nearby can outweigh that state.", "The rest of the states lies in shells that aren't named, such as most elements' outer s, or in no orbital, as between the atoms. Most metals' empty p shells aren't projected on, so their neighbours' counts and shares take in part of that weight.", "The d shell of Tb is wide enough to take in part of the neighbours' states, so its weight in the filled states can be too high.", "The remaining notes are on the crystal's structure and ground state.", "Tb is calculated as trivalent, with its 4f electrons held in the core, so their moment and levels are left out. Its PAW file is pslibrary's, regenerated with an added f projector that was set by agreement with VASP.", "Tb's filled 4f level can really lie above the anions' bands, and narrow the gap greatly.", "The gap in r²SCAN is usually too narrow, unless a real 4f level lies inside it."], "structure": {"origin_choice": 2, "cell": {"a": 7.157, "c": 6.291}, "sites": [["Tb", "4a", 0, 0.75, 0.125], ["V", "4b", 0, 0.25, 0.375], ["O", "16h", 0, 0.0667, 0.2015]], "relaxed_in": "r²SCAN", "starting_structure": "a measured one from the Crystallography Open Database"}, "values": {"filled_shells": {"Tb 5d": {"electrons_per_atom": 1.1, "centre_eV": -2.57, "lower_mark_eV": -3.7, "upper_mark_eV": -1.0}, "V 3d": {"electrons_per_atom": 2.9, "centre_eV": -2.98, "lower_mark_eV": -3.8, "upper_mark_eV": -1.9}, "O 2p": {"electrons_per_atom": 4.8, "centre_eV": -1.91, "lower_mark_eV": -3.6, "upper_mark_eV": -0.4}}, "shares_within_0.3_eV_of_the_valence_band_top_percent": {"O 2p": 98, "Tb 5d": 1, "the rest": 1}, "shares_within_0.3_eV_of_the_conduction_band_bottom_percent": {"V 3d": 69, "Tb 5d": 18, "O 2p": 12, "the rest": 1}, "shares_of_the_highest_filled_state_percent": {"O 2p": 99, "the rest": 1}, "shares_of_the_lowest_empty_state_percent": {"V 3d": 71, "Tb 5d": 21, "O 2p": 7, "the rest": 1}}, "ground_state": {"method": "r²SCAN", "program": "our DFT code", "energy_above_hull_meV_per_atom": 0, "magnetic_order_without_4f_moments": "none"}, "notes_on_the_results": {"notes": ["The remaining notes are on the crystal's structure and ground state.", "An estimate puts this formula's other structure higher. It rests on a stored DFT result in our DFT code's r²SCAN+rVV10, shifted by a fit to the scale of our DFT code's r²SCAN. Only the shift depends on a structure that a learned potential relaxed."]}, "run_times": {"this_property": ["Our DFT code, r²SCAN single point with density of states (12 atoms, 6×6×6 k-mesh, 12×12×12 k-mesh for the density of states): 14 s on 16 vCPUs (AMD EPYC)."]}}